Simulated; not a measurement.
{"formula": "CsBe2(HPO4)(PO4)", "space_group": "P-1", "property": "effective masses", "method": {"name": "r²SCAN without spin–orbit coupling or phonons, as the bare bands' conductivity masses, averaged over each edge's carriers at 300 K", "program": "The DFT code and BoltzTraP2 26.3.1", "known_error": "We have no test on bands as narrow as its holes', whose masses depend strongly on the functional, and whose real carriers often hop as small polarons, while in our tests the electrons' masses of 12 semiconductors were 8% off HSE06's."}, "notes": ["A carrier's mass is the harmonic mean over directions.", "The distance to the next band is the least at one k-point, among the states within 0.1 eV of the edge.", "A density-of-states mass gives the effective density of states at 300 K, and can lie under the conductivity mass where a band isn't parabolic.", "Values are capped at 50 mₑ. A heavier mass is only rough, and the interpolation's noise can make it far too light.", "The remaining notes are on the crystal's structure and ground state.", "The gap in r²SCAN is typically 20 to 30% too narrow, by our tests."], "values": {"electron_mass_mₑ": 0.52, "electron_masses_by_direction_mₑ": {"at 17° from [1−1−1]": 0.5, "at 23° from b": 0.51, "at 20° from the normal to the bc plane": 0.54}, "electron_density_of_states_mass_mₑ": 0.51, "effective_density_of_conduction_states_at_300_K_per_cm3": 9.1e+18, "conduction_bottom_at": "Γ", "distance_to_the_next_conduction_band_eV": 0.84, "hole_mass_mₑ": "over 50", "hole_masses_by_direction_mₑ": {"at 3° from b": "over 50", "at 3° from a": "over 50", "at 2° from the normal to the ab plane": "over 50"}, "hole_density_of_states_mass_mₑ": 18, "effective_density_of_valence_states_at_300_K_per_cm3": 1.9e+21, "valence_top_at": "Γ", "distance_to_the_next_valence_band_eV": 0.18}, "structure": {"cell": {"a": 4.896, "b": 10.746, "c": 13.047, "alpha": 92.51, "beta": 92.49, "gamma": 91}, "sites": [["Cs", "2i", 0.2337, 0.2445, 0.3292], ["Cs", "2i", 0.2455, 0.7778, 0.1548], ["Be", "2i", 0.1659, 0.4317, 0.0429], ["Be", "2i", 0.2203, 0.9533, 0.8718], ["Be", "2i", 0.2877, 0.3314, 0.6644], ["Be", "2i", 0.316, 0.9351, 0.4626], ["H", "2i", 0.2303, 0.5034, 0.5493], ["H", "2i", 0.3311, 0.7251, 0.845], ["P", "2i", 0.1869, 0.0563, 0.6628], ["P", "2i", 0.2216, 0.6692, 0.457], ["P", "2i", 0.2778, 0.1534, 0.0425], ["P", "2i", 0.326, 0.5209, 0.84], ["O", "2i", 0.0809, 0.3651, 0.568], ["O", "2i", 0.091, 0.0957, 0.1187], ["O", "2i", 0.1106, 0.9733, 0.373], ["O", "2i", 0.1521, 0.517, 0.937], ["O", "2i", 0.1965, 0.288, 0.0218], ["O", "2i", 0.2301, 0.1922, 0.6986], ["O", "2i", 0.2257, 0.4226, 0.7619], ["O", "2i", 0.2591, 0.8014, 0.5029], ["O", "2i", 0.2731, 0.9718, 0.7485], ["O", "2i", 0.2746, 0.0814, 0.939], ["O", "2i", 0.2741, 0.652, 0.7955], ["O", "2i", 0.3112, 0.5884, 0.5501], ["O", "2i", 0.3628, 0.0324, 0.5664], ["O", "2i", 0.3748, 0.4927, 0.1277], ["O", "2i", 0.3972, 0.645, 0.3657], ["O", "2i", 0.4254, 0.8417, 0.9095]], "relaxed_in": "r²SCAN", "starting_structure": "a calculated one from the Materials Project"}, "ground_state": {"method": "r²SCAN", "program": "dft", "energy_above_hull_meV_per_atom": 0, "magnetic_order": "none"}, "notes_on_the_results": {"notes": ["Holes, whose edge lies at Γ: 79 mₑ at 3° from b, 220 at 3° from a and 590 at 2° from the normal to the ab plane, with a harmonic mean of 160. Their density-of-states mass, with all bands and valleys, is 18.2 mₑ. At the edge's own wavevector, the next band lies 0.19 eV lower. Among the states within 0.1 eV of the edge, that vertical distance falls to about 0.18 eV."]}, "run_times": {"this_property": ["r²SCAN single point with band energies, 5 runs (56 atoms, 16 k-points): from 28 s (bands at 42 k-points) to 1.7 min (bands at 320 k-points) on 16 vCPUs (AMD EPYC), summing to 6.3 min.", "BoltzTraP2, band interpolation and Boltzmann transport (56 atoms, 10 bands, 398 irreducible k-points): 4 s on 4 vCPUs (Intel Xeon).", "Together these used 1.7 vCPU-hours."]}}